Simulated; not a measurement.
{"series": "Guests making the same hops into vacancies of amorphous Ta₇₅Si₂₅: hop 4, between sites of Ta", "what_changes": "the guest", "about": "These values are gathered from the members' own records, and the series may have further members that aren't given here. A pair of members is compared in the methods that have both. The methods disagree on it if two put it in opposite orders, each by more than any stated margin, and it's otherwise too close to tell if one is within that margin. Signs are counted likewise. A percentage is null where the mean size is within the margin. Agreement between methods doesn't show that they're right.", "quantities": [{"quantity": "the energy of putting the guest on that site, against both elements, in eV", "methods_and_checks": ["Plane-wave PAW DFT, on paths that a learned potential proposed, in cells of 100 to 120 atoms that learned potentials quenched. The other methods are single points on them, and PBEsol's and RPBE's are scaled to their own volumes. This sort of host hasn't been checked. In metallic glasses, changes between guests in the main method's mean activation over the host's own atom missed those in measured activation energies of diffusion by 105% of their size. Sites differ, and one guest's barriers in one host scatter by a median 60% of their mean."], "members": [{"member": "Li", "r²SCAN": 0.89, "PBEsol": 0.8, "RPBE": 0.79}, {"member": "Be", "r²SCAN": 0.71, "PBEsol": 0.61, "RPBE": 0.64}, {"member": "B", "r²SCAN": 1.43, "PBEsol": 1.22, "RPBE": 1.33}, {"member": "Na", "r²SCAN": 3.02, "PBEsol": 3.02, "RPBE": 3.02}, {"member": "Mg", "r²SCAN": 1.19, "PBEsol": 1.15, "RPBE": 1.13}, {"member": "Al", "r²SCAN": 0.23, "PBEsol": 0.19, "RPBE": 0.21}, {"member": "Si", "r²SCAN": 0.44, "PBEsol": 0.13, "RPBE": 0.35}, {"member": "P", "r²SCAN": 0.28, "PBEsol": -0.06, "RPBE": 0.25}, {"member": "K", "r²SCAN": 6.03, "PBEsol": 5.83, "RPBE": 6.04}, {"member": "Ti", "r²SCAN": -0.35, "PBEsol": -0.4, "RPBE": -0.34}, {"member": "Cr"}, {"member": "Mn"}, {"member": "Fe"}, {"member": "Co"}, {"member": "Ni"}, {"member": "Cu", "r²SCAN": 0.73, "PBEsol": 0.6, "RPBE": 0.66}, {"member": "Zn", "r²SCAN": 0.77, "PBEsol": 0.67, "RPBE": 0.77}, {"member": "Ga", "r²SCAN": 0.57, "PBEsol": 0.43, "RPBE": 0.58}, {"member": "Ge", "r²SCAN": 0.91, "PBEsol": 0.59, "RPBE": 0.82}, {"member": "Y", "r²SCAN": 1.88, "PBEsol": 1.62, "RPBE": 1.68}, {"member": "Zr", "r²SCAN": 0.32, "PBEsol": 0.2, "RPBE": 0.23}, {"member": "Nb", "r²SCAN": -0.07, "PBEsol": -0.08, "RPBE": -0.09}, {"member": "Mo", "r²SCAN": -0.09, "PBEsol": -0.11, "RPBE": -0.1}, {"member": "Ru", "r²SCAN": -0.52, "PBEsol": -0.49, "RPBE": -0.48}, {"member": "Rh", "r²SCAN": -0.68, "PBEsol": -0.72, "RPBE": -0.67}, {"member": "Pd", "r²SCAN": -0.04, "PBEsol": -0.24, "RPBE": -0.11}, {"member": "Ag", "r²SCAN": 1.62, "PBEsol": 1.33, "RPBE": 1.5}, {"member": "In", "r²SCAN": 1.7, "PBEsol": 1.62, "RPBE": 1.8}, {"member": "Sn", "r²SCAN": 1.66, "PBEsol": 1.52, "RPBE": 1.64}, {"member": "Sb", "r²SCAN": 2.02, "PBEsol": 1.74, "RPBE": 1.92}, {"member": "La", "r²SCAN": 3.1, "PBEsol": 2.84, "RPBE": 2.87}, {"member": "Hf", "r²SCAN": 0.22, "PBEsol": 0.15, "RPBE": 0.21}, {"member": "W", "r²SCAN": 0.22, "PBEsol": 0.18, "RPBE": 0.2}, {"member": "Re", "r²SCAN": -0.24, "PBEsol": -0.17, "RPBE": -0.16}, {"member": "Ir", "r²SCAN": -0.75, "PBEsol": -0.72, "RPBE": -0.69}, {"member": "Pt", "r²SCAN": -0.59, "PBEsol": -0.65, "RPBE": -0.57}, {"member": "Au", "r²SCAN": 0.93, "PBEsol": 0.7, "RPBE": 0.85}, {"member": "Bi", "r²SCAN": 3.35, "PBEsol": 2.99, "RPBE": 3.16}]}, {"quantity": "the guest's binding to the vacancy, positive where they attract, in eV", "methods_and_checks": ["Plane-wave PAW DFT, on paths that a learned potential proposed, in cells of 100 to 120 atoms that learned potentials quenched. The other methods are single points on them, and PBEsol's and RPBE's are scaled to their own volumes. This sort of host hasn't been checked. In metallic glasses, changes between guests in the main method's mean activation over the host's own atom missed those in measured activation energies of diffusion by 105% of their size. Sites differ, and one guest's barriers in one host scatter by a median 60% of their mean."], "members": [{"member": "Li", "r²SCAN": -0.1, "PBEsol": -0.14, "RPBE": -0.11}, {"member": "Be", "r²SCAN": -0.52, "PBEsol": -0.53, "RPBE": -0.5}, {"member": "B", "note": "Its record lists a doubt.", "r²SCAN": -0.32, "PBEsol": -0.49, "RPBE": -0.37}, {"member": "Na", "r²SCAN": 0.51, "PBEsol": 0.46, "RPBE": 0.48}, {"member": "Mg", "r²SCAN": 0.1, "PBEsol": 0.1, "RPBE": 0.1}, {"member": "Al", "r²SCAN": -0.28, "PBEsol": -0.26, "RPBE": -0.26}, {"member": "Si", "r²SCAN": -0.49, "PBEsol": -0.48, "RPBE": -0.45}, {"member": "P", "r²SCAN": -0.35, "PBEsol": -0.39, "RPBE": -0.34}, {"member": "K", "note": "The guest's places with and without the vacancy are 1.5 Å apart, so the difference between two sites might count as binding."}, {"member": "Ti", "r²SCAN": 0.0, "PBEsol": -0.02, "RPBE": -0.01}, {"member": "Cr"}, {"member": "Mn"}, {"member": "Fe"}, {"member": "Co"}, {"member": "Ni"}, {"member": "Cu", "r²SCAN": -0.31, "PBEsol": -0.31, "RPBE": -0.25}, {"member": "Zn", "r²SCAN": -0.25, "PBEsol": -0.25, "RPBE": -0.2}, {"member": "Ga", "r²SCAN": -0.3, "PBEsol": -0.29, "RPBE": -0.25}, {"member": "Ge", "r²SCAN": -0.34, "PBEsol": -0.33, "RPBE": -0.3}, {"member": "Y", "r²SCAN": 1.03, "PBEsol": 0.92, "RPBE": 0.93}, {"member": "Zr", "r²SCAN": 0.47, "PBEsol": 0.4, "RPBE": 0.4}, {"member": "Nb", "r²SCAN": 0.05, "PBEsol": 0.03, "RPBE": 0.03}, {"member": "Mo", "r²SCAN": -0.13, "PBEsol": -0.1, "RPBE": -0.12}, {"member": "Ru", "r²SCAN": -0.21, "PBEsol": -0.22, "RPBE": -0.18}, {"member": "Rh", "r²SCAN": -0.12, "PBEsol": -0.15, "RPBE": -0.1}, {"member": "Pd", "r²SCAN": -0.02, "PBEsol": -0.05, "RPBE": -0.01}, {"member": "Ag", "r²SCAN": 0.09, "PBEsol": 0.05, "RPBE": 0.1}, {"member": "In", "r²SCAN": 0.13, "PBEsol": 0.12, "RPBE": 0.13}, {"member": "Sn", "r²SCAN": 0.08, "PBEsol": 0.08, "RPBE": 0.09}, {"member": "Sb", "r²SCAN": 0.11, "PBEsol": 0.1, "RPBE": 0.11}, {"member": "La", "note": "The guest's places with and without the vacancy are 1.4 Å apart, so the difference between two sites might count as binding."}, {"member": "Hf", "r²SCAN": 0.34, "PBEsol": 0.3, "RPBE": 0.31}, {"member": "W", "r²SCAN": -0.15, "PBEsol": -0.11, "RPBE": -0.14}, {"member": "Re", "r²SCAN": -0.18, "PBEsol": -0.14, "RPBE": -0.16}, {"member": "Ir", "r²SCAN": -0.16, "PBEsol": -0.18, "RPBE": -0.13}, {"member": "Pt", "r²SCAN": -0.05, "PBEsol": -0.07, "RPBE": -0.03}, {"member": "Au", "r²SCAN": 0.07, "PBEsol": 0.04, "RPBE": 0.08}, {"member": "Bi", "r²SCAN": 0.36, "PBEsol": 0.34, "RPBE": 0.36}]}, {"quantity": "the hop's barrier, in eV", "methods_and_checks": ["Plane-wave PAW DFT, on paths that a learned potential proposed, in cells of 100 to 120 atoms that learned potentials quenched. The other methods are single points on them, and PBEsol's and RPBE's are scaled to their own volumes. This sort of host hasn't been checked. In metallic glasses, changes between guests in the main method's mean activation over the host's own atom missed those in measured activation energies of diffusion by 105% of their size. Sites differ, and one guest's barriers in one host scatter by a median 60% of their mean."], "members": [{"member": "Li", "r²SCAN": 0.19, "PBEsol": 0.2, "RPBE": 0.19}, {"member": "Be", "r²SCAN": 0.29, "PBEsol": 0.27, "RPBE": 0.26}, {"member": "B", "note": "Its record lists a doubt.", "r²SCAN": 1.04, "PBEsol": 0.91, "RPBE": 0.91}, {"member": "Na", "r²SCAN": 0.14, "PBEsol": 0.14, "RPBE": 0.12}, {"member": "Mg", "r²SCAN": 0.27, "PBEsol": 0.25, "RPBE": 0.24}, {"member": "Al", "r²SCAN": 0.35, "PBEsol": 0.3, "RPBE": 0.29}, {"member": "Si", "r²SCAN": 0.37, "PBEsol": 0.35, "RPBE": 0.33}, {"member": "P", "r²SCAN": 0.72, "PBEsol": 0.72, "RPBE": 0.67}, {"member": "K", "note": "From both sites the guest relaxed to within 1 Å of one place, so it makes no hop between them."}, {"member": "Ti", "r²SCAN": 0.65, "PBEsol": 0.59, "RPBE": 0.61}, {"member": "Cr"}, {"member": "Mn"}, {"member": "Fe"}, {"member": "Co"}, {"member": "Ni"}, {"member": "Cu", "r²SCAN": 0.23, "PBEsol": 0.24, "RPBE": 0.2}, {"member": "Zn", "r²SCAN": 0.18, "PBEsol": 0.18, "RPBE": 0.15}, {"member": "Ga", "r²SCAN": 0.19, "PBEsol": 0.19, "RPBE": 0.16}, {"member": "Ge", "r²SCAN": 0.24, "PBEsol": 0.23, "RPBE": 0.2}, {"member": "Y", "r²SCAN": 0.37, "PBEsol": 0.35, "RPBE": 0.36}, {"member": "Zr", "r²SCAN": 0.62, "PBEsol": 0.58, "RPBE": 0.59}, {"member": "Nb", "r²SCAN": 0.79, "PBEsol": 0.73, "RPBE": 0.75}, {"member": "Mo", "r²SCAN": 1.06, "PBEsol": 1.0, "RPBE": 0.98}, {"member": "Ru", "r²SCAN": 0.99, "PBEsol": 0.91, "RPBE": 0.9}, {"member": "Rh", "r²SCAN": 0.73, "PBEsol": 0.68, "RPBE": 0.67}, {"member": "Pd", "r²SCAN": 0.45, "PBEsol": 0.45, "RPBE": 0.41}, {"member": "Ag", "r²SCAN": 0.21, "PBEsol": 0.22, "RPBE": 0.19}, {"member": "In", "r²SCAN": 0.18, "PBEsol": 0.17, "RPBE": 0.15}, {"member": "Sn", "r²SCAN": 0.25, "PBEsol": 0.22, "RPBE": 0.21}, {"member": "Sb", "r²SCAN": 0.44, "PBEsol": 0.34, "RPBE": 0.38}, {"member": "La", "r²SCAN": 0.14, "PBEsol": 0.17, "RPBE": 0.15}, {"member": "Hf", "r²SCAN": 0.68, "PBEsol": 0.61, "RPBE": 0.62}, {"member": "Ta", "r²SCAN": 0.83, "PBEsol": 0.76, "RPBE": 0.78}, {"member": "W", "r²SCAN": 1.13, "PBEsol": 1.06, "RPBE": 1.04}, {"member": "Re", "r²SCAN": 1.27, "PBEsol": 1.21, "RPBE": 1.16}, {"member": "Ir", "r²SCAN": 0.8, "PBEsol": 0.75, "RPBE": 0.73}, {"member": "Pt", "r²SCAN": 0.49, "PBEsol": 0.49, "RPBE": 0.45}, {"member": "Au", "r²SCAN": 0.22, "PBEsol": 0.23, "RPBE": 0.2}, {"member": "Bi", "r²SCAN": 0.18, "PBEsol": 0.15, "RPBE": 0.16}]}, {"quantity": "the energy of forming the vacancy beside the guest and making the hop, over that for the host's own atom, in eV", "methods_and_checks": ["Plane-wave PAW DFT, on paths that a learned potential proposed, in cells of 100 to 120 atoms that learned potentials quenched. The other methods are single points on them, and PBEsol's and RPBE's are scaled to their own volumes. This sort of host hasn't been checked. In metallic glasses, changes between guests in the main method's mean activation over the host's own atom missed those in measured activation energies of diffusion by 105% of their size. Sites differ, and one guest's barriers in one host scatter by a median 60% of their mean."], "members": [{"member": "Li", "r²SCAN": -0.54, "PBEsol": -0.42, "RPBE": -0.49}, {"member": "Be", "r²SCAN": -0.01, "PBEsol": 0.03, "RPBE": -0.03}, {"member": "B", "note": "Its record lists a doubt.", "r²SCAN": 0.53, "PBEsol": 0.64, "RPBE": 0.5}, {"member": "Na", "r²SCAN": -1.2, "PBEsol": -1.08, "RPBE": -1.14}, {"member": "Mg", "r²SCAN": -0.66, "PBEsol": -0.62, "RPBE": -0.64}, {"member": "Al", "r²SCAN": -0.2, "PBEsol": -0.2, "RPBE": -0.23}, {"member": "Si", "r²SCAN": 0.03, "PBEsol": 0.06, "RPBE": 0.0}, {"member": "P", "r²SCAN": 0.24, "PBEsol": 0.34, "RPBE": 0.23}, {"member": "K", "note": "From both sites the guest relaxed to within 1 Å of one place, so it makes no hop between them."}, {"member": "Ti", "r²SCAN": -0.18, "PBEsol": -0.14, "RPBE": -0.17}, {"member": "Cr"}, {"member": "Mn"}, {"member": "Fe"}, {"member": "Co"}, {"member": "Ni"}, {"member": "Cu", "r²SCAN": -0.3, "PBEsol": -0.22, "RPBE": -0.33}, {"member": "Zn", "r²SCAN": -0.41, "PBEsol": -0.34, "RPBE": -0.43}, {"member": "Ga", "r²SCAN": -0.34, "PBEsol": -0.29, "RPBE": -0.37}, {"member": "Ge", "r²SCAN": -0.25, "PBEsol": -0.2, "RPBE": -0.29}, {"member": "Y", "r²SCAN": -1.49, "PBEsol": -1.33, "RPBE": -1.35}, {"member": "Zr", "r²SCAN": -0.68, "PBEsol": -0.58, "RPBE": -0.59}, {"member": "Nb", "r²SCAN": -0.09, "PBEsol": -0.07, "RPBE": -0.06}, {"member": "Mo", "r²SCAN": 0.36, "PBEsol": 0.34, "RPBE": 0.32}, {"member": "Ru", "r²SCAN": 0.38, "PBEsol": 0.37, "RPBE": 0.31}, {"member": "Rh", "r²SCAN": 0.02, "PBEsol": 0.07, "RPBE": -0.01}, {"member": "Pd", "r²SCAN": -0.36, "PBEsol": -0.26, "RPBE": -0.36}, {"member": "Ag", "r²SCAN": -0.71, "PBEsol": -0.59, "RPBE": -0.69}, {"member": "In", "r²SCAN": -0.78, "PBEsol": -0.71, "RPBE": -0.76}, {"member": "Sn", "r²SCAN": -0.66, "PBEsol": -0.62, "RPBE": -0.66}, {"member": "Sb", "r²SCAN": -0.5, "PBEsol": -0.52, "RPBE": -0.51}, {"member": "La", "note": "The guest's places with and without the vacancy are 1.4 Å apart, so the difference between two sites might count as binding."}, {"member": "Hf", "r²SCAN": -0.49, "PBEsol": -0.45, "RPBE": -0.47}, {"member": "W", "r²SCAN": 0.45, "PBEsol": 0.41, "RPBE": 0.4}, {"member": "Re", "r²SCAN": 0.62, "PBEsol": 0.58, "RPBE": 0.54}, {"member": "Ir", "r²SCAN": 0.13, "PBEsol": 0.16, "RPBE": 0.08}, {"member": "Pt", "r²SCAN": -0.29, "PBEsol": -0.2, "RPBE": -0.3}, {"member": "Au", "r²SCAN": -0.68, "PBEsol": -0.57, "RPBE": -0.66}, {"member": "Bi", "r²SCAN": -1.01, "PBEsol": -0.95, "RPBE": -0.98}]}]}